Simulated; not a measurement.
{"property": "capture of carriers at a defect's level", "host": "α-quartz SiO₂", "formula": "SiO2", "space_group": "P3_221", "defect": "Se on a site of O", "symbol": "Se_O", "level": "(+2/+1)", "method": "Every value is calculated by DFT, and not measured, in our plane-wave PAW DFT code. Each is under its method's name: the screened hybrid HSE06; DD-r²SCAN, which is r²SCAN with a share of 1/ε∞ = 0.417 of unscreened exact exchange; the middle-range hybrid HISS; or plain r²SCAN, whose gap is too narrow. The cell has 144 sites, on r²SCAN's lattice, with one mean-value k-point and smooth cutoffs centred on 510 eV (HSE06 and HISS) and 540 eV (DD-r²SCAN and r²SCAN). Each charge's start came from a search of many sites, shapes and spins in r²SCAN and HSE06. HSE06 relaxed those starts. To find two states that a downhill path joins, one charge's structure is then given the other charge and relaxed. Each method relaxed both states at those spins, and followed each along the line through the minima, with closed shells kept unpolarised. Lower electronic states were searched for at both minima's structures, and not at the other points. The points take a looser SCF tolerance than the default, which moved a test's energy by under 0.2 meV. Where the carrier leaves its orbital on the defect, the difference of the two curves is extended as a straight line. Levels have Kumagai and Oba's correction (Phys. Rev. B 89, 195205), and count from that method's own band edges. The ions beyond the cell are added, as a second vibration that a point charge displaces, to the relaxation energies, Huang–Rhys factors, light, barriers and cross-sections. Cross-sections follow Alkauskas, Yan and Van de Walle (Phys. Rev. B 90, 075202), on each method's anharmonic curves. All take HSE06's electron–phonon coupling with the bands within 26 meV of the edge, uncorrected for the cell's charge, and a point charge's Sommerfeld factor at HSE06's harmonic mean mass. That analysis is by our own code. There is no spin–orbit coupling, dispersion term, vibrational entropy or narrowing of the gap by vibrations.", "lab_check": {"result": "This kind missed most of the marks that were set before it was compared with measurements. Only its levels passed. The figures are HSE06's, mostly for Si, Ge and GaN, and no gate oxide or silicon nitride was checked.", "levels": "Passed in HSE06 and DD-r²SCAN, and missed in the other two. 55 of 57 were found, and missed by 0.13 eV on average (10% of the gap), and by up to 0.67. DD-r²SCAN's missed by 0.13, HISS's by 0.18 and r²SCAN's by 0.28. Differences within a host missed by 0.14 eV, which is 90% of their mean size, though those over 0.2 eV had the right sign in 93% of pairs. The only three in oxides (Ga₂O₃ and ZnO) were all about 0.4 eV too shallow (34 to 71% of their depth). HSE06's gaps of GaN and AlN are 8% too narrow, and the other hybrids' 5 to 16% too wide. Oxides' gaps may be further off.", "relaxation_energies": "Missed. 20 were too large by 0.17 eV on average (53% of the measured mean), as an offset and not a factor, and the other hybrids' were larger still. In GaN about 0.07 eV of that comes from how the measured ones are defined. Changes within a host were good to 28%, and those over 0.1 eV had the right sign in 96% of pairs. Ten phonon energies were 37% too low, largely as they leave out the ions beyond the cell.", "light": "Missed. All 16 energies were too low, by 0.45 eV on average (17%; DD-r²SCAN's missed by 12% and HISS's by 11%) and by up to 1.3 in ZnO, though changes over 0.2 eV within a host all had the right sign. Ten widths in GaN were within 11% on average, but their order was unreliable.", "cross_sections": "Missed badly. 30 of 44 got a value. The 16 that release under three times their relaxation energy were off by a median factor of 10, and by up to 10⁵. The other 14 were off by a median factor of about 6,000, and by up to 10¹⁰ or more, nearly all too low, as were all 7 at attractive centres.", "barriers": "Missed. The cross-sections' own had a value for only 11, which missed by 0.02 eV on average, or as much as their size. Of the 16 classical barriers on the curves, 8 were under 0.1 eV, and the rest were 0.12 to 2.3 eV. So a high barrier or a small cross-section here doesn't show that the real capture is slow."}, "known_error": "A random sample, of 69 levels of 25 defects, was repeated in HSE06 in a cell about twice as large, at one k-point. In gaps over 2 eV the levels moved by 0.3% of the gap on average, the relaxation energies by 1.5% of their mean and the barriers by 5% of theirs. In narrower gaps those were 1.3%, 7% and 27%, the last mostly in a few cases. Cross-sections typically moved under twofold, but at worst by over 10⁵ (in Ge). By the later, fuller set of those repeats, about one in nine distances between the minima, and one in seven Huang–Rhys factors, moved by 10% or more. Searching 26 crossings in all coordinates changed their barriers by about 20% of their mean, and lowered 5 by over 0.1 eV. In a small cell, VASP's HSE06 repeated 172 sums of the two relaxation energies to 0.3% of their mean in the wider gaps, and to 0.5% in the narrower. In one more it ended in another electronic state, and was 55% higher. A barrier that rests on an extended curve is rough. Searching 47 defects again, with three times the random moves, found a state that was over 0.1 eV lower at 5 of their 154 stable charges (3%), all in oxides.", "definitions": "Q is the mass-weighted distance along the straight line from the higher charge's minimum (x = 0) to the lower's (x = 1). A charge's relaxation energy is its energy at the other's structure above its own minimum. Its phonon energy is from the cell's curvature along Q about that minimum, and its Huang–Rhys factor counts the phonons in its relaxation. A barrier on the curves is the least classical energy at which the two states meet, with the carrier at its band's edge. Tunnelling or a crossing off the line can make a real activation energy far lower, and a repulsive centre's field adds to it. Marcus's is (released − λ)²/4λ, for the mean relaxation energy λ, where the two are within twofold. A capture is inverted if it releases more than the final charge's relaxation energy. Light's energies are vertical ones, between the level and that band's edge. They're given where they lie in the gap and both charges keep the carrier on the defect, and don't show that it glows. A width is at half height, for a Gaussian. It takes one vibration along the line for all those in the cell, and so is narrower than they would give wherever soft and stiff ones both take part. A cross-section is for direct capture by many phonons alone, into one final structure, and is the coefficient over √(3kT/m), with the density-of-states mass. It leaves out capture through excited or hydrogen-like states, other vibrations, Auger capture and light, so a real one can be far larger. The carrier is taken to be in its band, though many oxides trap holes by themselves. A host's atom between the sites, with an empty site beside it, has sometimes just swung aside by about 1 Å, with its bonds whole. A small v is a vacancy.", "notes_with_values_in_HSE06_unless_they_name_another_method": ["Some of these results are doubtful; see the notes after them."], "band_gap_eV": {"HSE06": 7.82, "DD-r²SCAN": 10.58, "HISS": 8.97, "r²SCAN": 6.61}, "level_above_valence_band_eV": {"HSE06": 1.65, "DD-r²SCAN": 3.24, "HISS": 2.27, "r²SCAN": 0.82}, "distance_between_the_minima_u½Å": {"HSE06": 3.2, "DD-r²SCAN": 3.03, "HISS": 3.1, "r²SCAN": 3.11}, "longest_move_of_an_atom_Å": {"HSE06": 0.29, "DD-r²SCAN": 0.26, "HISS": 0.28, "r²SCAN": 0.28}, "part_of_each_relaxation_energy_from_ions_beyond_the_cell_eV": 0.33, "states": [{"charge": 2, "net_spin_μB": 2, "structure_in_HSE06": "One Si lies between the sites, with 4 O at 1.58 to 1.77 Å. One Se lies 0.77 Å from a 2-fold site of O, with 1 Si at 2.33 Å and 4 O at 2.86 to 2.98 Å. A 4-fold site of Si is empty, 1.48 Å from the Si and 1.86 Å from the Se. Those two atoms are 3.26 Å apart.", "relaxation_energy_eV": {"HSE06": 1.05, "DD-r²SCAN": 1.08, "HISS": 1.09, "r²SCAN": 0.97}, "phonon_energy_meV": {"HSE06": 25, "DD-r²SCAN": 27, "HISS": 26, "r²SCAN": 25}, "Huang_Rhys_factor": {"HSE06": 31.0, "DD-r²SCAN": 31.0, "HISS": 31.0, "r²SCAN": 28.0}}, {"charge": 1, "net_spin_μB": 1, "structure_in_HSE06": "One Si lies between the sites, with 4 O at 1.58 to 1.84 Å. One Se lies 0.50 Å from a 2-fold site of O, with 1 Si at 2.21 Å. A 4-fold site of Si is empty, 1.41 Å from the Si and 1.65 Å from the Se. Those two atoms are 3.02 Å apart.", "relaxation_energy_eV": {"HSE06": 1.08, "DD-r²SCAN": 1.12, "HISS": 1.12, "r²SCAN": 1.03}, "phonon_energy_meV": {"HSE06": 25, "DD-r²SCAN": 27, "HISS": 26, "r²SCAN": 25}, "Huang_Rhys_factor": {"HSE06": 33.0, "DD-r²SCAN": 32.0, "HISS": 33.0, "r²SCAN": 31.0}}], "electron_capture": {"reaction": "Se_O(+2) + e⁻ → Se_O(+1)", "centre": "attractive", "energy_released_eV": {"HSE06": 6.17, "DD-r²SCAN": 7.34, "HISS": 6.71, "r²SCAN": 5.79}, "barrier_rests_on_an_extended_curve_in": "HSE06, DD-r²SCAN, HISS and r²SCAN", "barrier_on_the_curves_eV": {"HSE06": "over 2.5", "DD-r²SCAN": "over 2.5", "HISS": "over 2.5", "r²SCAN": "over 2.5"}, "Marcus's_barrier_eV": {"HSE06": "over 2.5", "DD-r²SCAN": "over 2.5", "HISS": "over 2.5", "r²SCAN": "over 2.5"}, "emitted_light_eV": {"HSE06": 5.09, "DD-r²SCAN": 6.23, "HISS": 5.59, "r²SCAN": 4.76}, "its_width_at_0_K_eV": {"DD-r²SCAN": 0.58, "HISS": 0.58}, "absorbed_light_that_frees_the_carrier_eV": {"HSE06": 7.22, "DD-r²SCAN": 8.43, "HISS": 7.79}, "doubts_on_the_cross_section": "In HSE06 the capture releases over three times its relaxation energy, where one vibration gives far too little, and other routes usually take over. An attractive centre often captures much faster through its hydrogen-like states.", "direct_multiphonon_cross_section_at_300_K_cm²": {"HSE06": "under 1e-24", "DD-r²SCAN": "under 1e-24", "HISS": "under 1e-24", "r²SCAN": "under 1e-24"}, "in_HSE06": {"coupling_eV_per_u½Å": 0.035, "coupling_taken_at": "Se_O(+1)", "Sommerfeld_factor_at_300_K": 51.0}}, "hole_capture": {"reaction": "Se_O(+1) + h⁺ → Se_O(+2)", "centre": "repulsive", "energy_released_eV": {"HSE06": 1.65, "DD-r²SCAN": 3.24, "HISS": 2.27, "r²SCAN": 0.82}, "barrier_on_the_curves_eV": {"r²SCAN": 0.01}, "Marcus's_barrier_eV": {"HSE06": 0.08, "DD-r²SCAN": 1.04, "HISS": 0.31, "r²SCAN": 0.01}, "emitted_light_eV": {"HSE06": 0.6, "DD-r²SCAN": 2.15, "HISS": 1.18}, "its_width_at_0_K_eV": {"DD-r²SCAN": 0.57, "HISS": 0.57}, "absorbed_light_that_frees_the_carrier_eV": {"HSE06": 2.73, "DD-r²SCAN": 4.35, "HISS": 3.38, "r²SCAN": 1.84}, "doubts_on_the_cross_section": "A point charge overstates the repulsion of so heavy or weakly screened a carrier.", "direct_multiphonon_cross_section_at_300_K_cm²": {"HSE06": "under 1e-24", "DD-r²SCAN": "under 1e-24", "HISS": "under 1e-24"}, "in_HSE06": {"coupling_eV_per_u½Å": 0.0052, "coupling_taken_at": "Se_O(+1)", "Sommerfeld_factor_at_300_K": 4.2e-10}}, "agreement_between_methods": {"the_level_lies": {"in the gap's lower half": "HSE06, DD-r²SCAN, HISS and r²SCAN"}, "the_lower_barrier_on_the_curves_is": {"the hole's": "HSE06, DD-r²SCAN, HISS and r²SCAN"}, "the_electron's_capture_is": {"inverted": "HSE06, DD-r²SCAN, HISS and r²SCAN"}, "the_hole's_capture_is": {"inverted": "HSE06, DD-r²SCAN and HISS", "not inverted": "r²SCAN"}, "range_of_λ_among_the_hybrids_as_percent_of_its_mean": 3}, "atoms_in_HSE06": {"orbital_that_takes_the_carrier": "By Löwdin's projections at x = 0.5 and one k-point, which can make like atoms differ, it has 84% on Se1 (mostly p), and 0% on the half of the atoms that is furthest from the defect.", "bonds_and_near_distances_that_change_most_Å_from_+2_to_+1": ["Si2–Se1 2.325 → 2.209", "Si1–O4 1.770 → 1.836", "Si2–O7 1.573 → 1.601", "Si5–O5 1.622 → 1.598", "Si3–O4 1.777 → 1.754", "Si4–O6 1.634 → 1.611"], "columns": "atom | place at x = 0, in Å from the defect's middle | move to x = 1, in Å | moments at x = 0 and 1, in μB | Bader charges likewise", "nearest_atoms": ["Si1 | -1.13 0.49 -0.98 | 0.05 -0.02 0.06 | 0.02 0.01 | 3.33 3.32", "Se1 | 1.33 -0.32 1.00 | -0.28 -0.08 0.02 | 1.59 0.81 | 0.07 -0.63", "O1 | -1.46 -1.06 -1.00 | -0.07 0.02 -0.04 | 0.01 0.00 | -1.66 -1.67", "O2 | -1.38 1.12 0.45 | -0.08 0.11 -0.04 | 0.02 0.00 | -1.67 -1.69", "O3 | 0.38 0.68 -1.50 | 0.00 0.01 -0.05 | 0.03 0.02 | -1.66 -1.68", "O4 | -2.04 1.45 -2.16 | 0.01 0.00 0.00 | 0.00 0.00 | -1.70 -1.70", "Si2 | 1.37 -2.47 1.90 | -0.04 0.04 -0.03 | 0.05 0.04 | 3.22 3.19", "O5 | 2.80 -2.40 2.57 | -0.02 -0.10 -0.03 | 0.03 0.00 | -1.67 -1.69", "Si3 | -1.20 2.10 -3.59 | 0.00 -0.01 0.02 | 0.00 0.00 | 3.33 3.33", "O6 | 1.30 -3.38 0.60 | -0.02 -0.05 0.02 | 0.02 0.02 | -1.66 -1.67", "O7 | 0.19 -2.66 2.92 | 0.04 -0.12 0.05 | 0.01 0.01 | -1.67 -1.67", "Si4 | 2.31 -4.49 -0.06 | 0.00 0.01 0.01 | 0.00 0.00 | 3.35 3.35", "Si5 | 3.87 -2.68 3.75 | -0.03 -0.01 -0.03 | 0.00 0.00 | 3.35 3.35"]}, "curves_in_HSE06": {"columns": "x | Q in u½Å | the cell's energy in eV above its own minimum, of Se_O(+2) | of Se_O(+1). Brackets mark a point that the curve leaves out, as one charge's electrons are changing their state there or before it, and a dash one that wasn't obtained.", "points": ["-1.67 | -5.36 | 2.624 | –", "-1.26 | -4.04 | 1.420 | –", "-0.85 | -2.72 | 0.617 | (2.528)", "-0.43 | -1.37 | 0.151 | (1.482)", "0.00 | 0.00 | 0.000 | (0.750)", "0.25 | 0.80 | 0.048 | 0.427", "0.50 | 1.60 | 0.188 | 0.189", "0.75 | 2.40 | 0.414 | 0.047", "1.00 | 3.20 | 0.721 | 0.000", "1.43 | 4.57 | 1.423 | 0.139", "1.90 | 6.06 | 2.409 | 0.598", "2.37 | 7.59 | (3.609) | 1.397", "2.88 | 9.21 | – | 2.593"]}, "host_crystal": {"primitive_cell_Å": ["4.9192 0.0000 0.0000", "-2.4596 4.2602 0.0000", "0.0000 0.0000 5.4160"], "supercell_matrix": [[-2, 1, 0], [-2, -3, 0], [2, 1, 2]], "nearest_image_Å": 13, "means_over_directions_in_r²SCAN": {"optical_permittivity": 2.4, "static_permittivity": 4.5, "mean_longitudinal_optical_phonon_meV": 124}, "masses_of_one_band_and_valley_in_HSE06": {"electron": {"density_of_states": 0.49, "harmonic_mean": 0.49}, "hole": {"density_of_states": 4.2, "harmonic_mean": 3.0}}}, "notes_on_the_results": {"notes_with_values_in_HSE06_unless_they_name_another_method": ["In the search for starts Se_O(+2) had another spin within 0.1 eV, so its spin is undecided.", "This Se_O(+1) lies 0.56 eV above the lowest that was found at that charge, and so is metastable. The level between the two charges' lowest states is at 1.09 eV from the valence band's edge.", "In HSE06 and r²SCAN the carrier changes its orbital on the defect between the minima. The curves keep to one orbital, so barriers beyond that change are less sure.", "A level that involves a strongly relaxed state can depend on the cell. "]}, "run_times": ["HSE06 relaxation and search for lower electronic states in our DFT code, 4 runs (144 atoms): 19 to 34 s each on one H100.", "HSE06 in our DFT code: both charges' relaxations, the points of both curves, and the searches for lower electronic states (144 atoms): 172 s on one H100.", "HSE06 relaxation of the perfect supercell, and band edges in the primitive cell, in our DFT code (144 atoms): 15 s on one H200.", "HSE06 electron–phonon couplings with the band edges in our DFT code (144 atoms): 149 s on one H100.", "DD-r²SCAN in our DFT code: both charges' relaxations, the points of both curves, and the searches for lower electronic states (144 atoms): 270 s on one H100.", "DD-r²SCAN relaxation of the perfect supercell, and band edges in the primitive cell, in our DFT code (144 atoms): 14 s on one H200.", "HISS in our DFT code: both charges' relaxations, the points of both curves, and the searches for lower electronic states (144 atoms): 350 s on one H100.", "HISS relaxation of the perfect supercell, and band edges in the primitive cell, in our DFT code (144 atoms): 24 s on one H200.", "r²SCAN in our DFT code: both charges' relaxations, the points of both curves, and the searches for lower electronic states (144 atoms): 826 s on 32 vCPUs (AMD EPYC 9755).", "r²SCAN relaxation of the perfect supercell, and band edges in the primitive cell, in our DFT code (144 atoms): 10 s on 32 vCPUs (AMD EPYC)."]}